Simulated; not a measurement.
{"formula": "Cs2Tl2MnCl6", "space_group": "C2/m", "property": "effective masses", "method": {"name": "r²SCAN+U+rVV10 without spin–orbit coupling or phonons, as the bare bands' conductivity masses, averaged over each edge's carriers at 300 K", "program": "The DFT code and BoltzTraP2 26.3.1", "known_error": "We have no test on magnets, whose masses depend strongly on the functional and the U."}, "notes": ["A carrier's mass is the harmonic mean over directions.", "The distance to the next band is the least at one k-point, among the states within 0.1 eV of the edge.", "A density-of-states mass is that of one band with both spins which would hold as many carriers.", "Spin–orbit coupling on its heavy atoms can change the masses markedly.", "The moments are held in their order, which a real crystal may have lost at 300 K. Another order, even of nearly the same energy, can halve or double a heavy mass.", "These masses can depend strongly on the U, and with the same U two codes differed by a quarter in one of our tests. Real carriers in such a crystal may hop as small polarons, which are left out.", "Coordinates of k are in the reciprocal axes of the conventional cell.", "The remaining notes are on the crystal's structure and ground state.", "In our tests on five chlorides and bromides, the gap in r²SCAN with a U was up to 1.5 eV too narrow.", "With spin–orbit coupling a gap in r²SCAN+U+rVV10 is usually too narrow, so it needn't be nearer the real one than the gap without.", "r²SCAN+U+rVV10 can choose the wrong magnetic order, or give one to a crystal that really has none."], "caution": "The crystal's structure or ground state is in some doubt; see the notes after the results.", "structure": {"cell": {"a": 8.546, "b": 13.3, "c": 6.953, "beta": 111.72}, "sites": [["Cs", "4g", 0, 0.3478, 0], ["Tl", "4h", 0, 0.1806, 0.5], ["Mn", "2a", 0, 0, 0], ["Cl", "4i", 0.1643, 0, 0.7569], ["Cl", "8j", 0.2026, 0.1352, 0.2231]], "relaxed_in": "r²SCAN+U+rVV10 (U = 1.7 eV on Mn)", "starting_structure": "a calculated one from the Alexandria database"}, "values": {"electron_mass_mₑ": 0.86, "electron_masses_by_direction_mₑ": {"at 11° from [101]": 0.64, "along b": 0.72, "along [10−1]": 1.8}, "electron_density_of_states_mass_mₑ": 1.2, "effective_density_of_conduction_states_at_300_K_per_cm3": 3.5e+19, "conduction_bottom_at": "near k = (0.61, 0, −0.06)", "distance_to_the_next_conduction_band_of_its_spin_eV": 0.7, "distance_to_the_conduction_bottom_of_the_other_spin_eV": 0.01, "hole_mass_mₑ": 1.6, "hole_masses_by_direction_mₑ": {"at 3° from [101]": 1.0, "along b": 1.2, "at 15° from [10−1]": 14}, "hole_density_of_states_mass_mₑ": 2.2, "effective_density_of_valence_states_at_300_K_per_cm3": 8.4e+19, "valence_top_at": "near k = (0.61, 0, −0.06)", "distance_to_the_next_valence_band_of_its_spin_eV": 0.26, "distance_to_the_valence_top_of_the_other_spin_eV": 0.48}, "ground_state": {"method": "r²SCAN+U+rVV10", "program": "dft", "energy_above_hull_meV_per_atom": 90, "magnetic_order": "ferromagnetic", "kind_of_order_is_decided_in_this_method": false}, "notes_on_the_results": {"notes": ["The remaining notes are on the crystal's structure and ground state.", "The magnetic order is undecided, since the lowest states are too close to rank with confidence."]}, "run_times": {"this_property": ["r²SCAN+U+rVV10 single point with band energies, 6 runs (11 atoms, 120 k-points, spin-polarised): from 9 s (bands at 2 k-points) to 2.2 min (bands at 320 k-points) on 16 vCPUs, summing to 4.3 min.", "BoltzTraP2, band interpolation and Boltzmann transport (11 atoms, 5 bands, 529 irreducible k-points): 4 s on 4 vCPUs (AMD EPYC).", "Together these used 69 vCPU-minutes."]}}